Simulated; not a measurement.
{"formula": "LiGe2N3", "space_group": "Cmc2_1", "property": "spin–orbit splittings at the band edges", "method": {"name": "r²SCAN with spin–orbit coupling", "program": "dft", "known_error": "In our tests on 11 semiconductors with no atom heavier than tellurium, r²SCAN's split-off energies were typically 5% under the measured ones (in Carrier and Wei, arXiv:cond-mat/0403409), while its gaps are usually too narrow, and its spin splittings have had only one test against measurement (Sakano et al., arXiv:1205.3005)."}, "notes": ["The bands, and so the gap, were made self-consistent with spin–orbit coupling, with no atom moved.", "The remaining notes are on the crystal's structure and ground state.", "The gap in r²SCAN is typically 20 to 30% too narrow, by our tests."], "structure": {"cell": {"a": 9.542, "b": 5.514, "c": 5.046}, "sites": [["Li", "4a", 0, 0.158, 0], ["Ge", "8b", 0.1635, 0.3332, 0.4952], ["N", "4a", 0, 0.2016, 0.5971], ["N", "8b", 0.1874, 0.3518, 0.1269]], "relaxed_in": "r²SCAN", "starting_structure": "a calculated one from the Materials Project"}, "values": {"r²SCAN_gap_without_the_coupling_eV": 3.48, "r²SCAN_gap_with_the_coupling_eV": 3.48, "valence_top_at": "Γ", "conduction_bottom_at": "Γ", "valence_spin_splitting_meV": 3, "valence_spin_splitting_coefficient_α_eV_Å": "under 0.05", "conduction_spin_splitting_meV": 0, "conduction_spin_splitting_coefficient_α_eV_Å": "under 0.05"}, "measured": ["Measured: band gap 4.16 eV."], "ground_state": {"method": "r²SCAN", "program": "dft", "energy_above_hull_meV_per_atom": 0, "magnetic_order": "none"}, "notes_on_the_results": {"notes": ["Without the coupling, neither edge is a threefold level that lies clear of the other bands, so no split-off energy is given.", "Spins at the valence edge: the band's two branches lie 2.7 meV apart. The edge lies 0.032 Å⁻¹ from Γ, where time reversal makes them meet, and under 1 meV higher than the band there. Near Γ they have no splitting that is linear in k, or one with a coefficient under 0.05 eV Å. The fit gives about 0.048, which is too small to be resolved here.", "Spins at the conduction edge: the band's two branches lie within 1 meV of each other. Near Γ they have no splitting that is linear in k, or one with a coefficient under 0.05 eV Å. The fit gives about 0.006, which is too small to be resolved here."]}, "run_times": {"this_property": ["r²SCAN+SOC single point with band energies (12 atoms, 72 k-points, with a search for the band edges over many further k-points): 20 s on 16 vCPUs (AMD EPYC)."]}}